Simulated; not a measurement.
{"formula": "Cs2Pd3S4", "space_group": "Fmmm", "property": "relaxed structure and formation energy", "method": {"name": "r²SCAN+rVV10", "program": "dft", "known_error": "On compounds with a large volume per atom in our tests, it missed measured formation enthalpies by 0.06 eV per atom and volumes by 1.7% on average. Its competing phases and elements may have used one too. Put on one zero, their energies agreed within 0.13 meV per atom in nine of ten, but about one magnetic run in fifty ended in another state."}, "notes": ["A learned potential took the relaxation's first steps, and DFT finished it. No distortion of lower symmetry was looked for, except any that an order of spins or orbitals brings, so the crystal may be unstable against one.", "The hull is built from a list of measured and predicted phases of these elements, in the same method. Most of those were relaxed by a learned potential and then loosely by DFT, which in a few left the potential's cell as it was.", "In our tests the cohesive energies of 22 transition metals missed by 0.4 eV per atom on average, and a compound carries its elements' errors in proportion.", "A label such as Pd1 counts that element's sites, in the structure's order.", "The formation energy is relative to bcc Cs, fcc Pd (ferromagnetic in r²SCAN+rVV10, unlike the real metal; the moments lower that metal by about 10 meV per Pd atom) and orthorhombic S₈.", "The gap in r²SCAN+rVV10 is typically 20 to 30% too narrow, by our tests."], "structure": {"cell": {"a": 6.281, "b": 10.658, "c": 13.931}, "sites": [["Cs", "8i", 0, 0, 0.3388], ["Pd", "4a", 0, 0, 0], ["Pd", "8e", 0.25, 0.25, 0], ["S", "16m", 0, 0.1681, 0.1096]], "relaxed_in": "r²SCAN+rVV10", "before_relaxation": {"source": "a measured one from the Crystallography Open Database", "space_group": "C2/m", "cell": {"a": 6.275, "b": 14.02, "c": 6.165, "beta": 120.58}, "sites": [["Cs", "4g", 0, 0.337, 0], ["Pd", "2a", 0, 0, 0], ["Pd", "2c", 0, 0, 0.5], ["Pd", "2d", 0, 0.5, 0.5], ["S", "8j", 0.173, 0.107, 0.337]]}}, "values": {"formation_energy_eV_per_atom": -0.896, "energy_above_hull_meV_per_atom": 0, "cohesive_energy_eV_per_atom": 3.92, "band_gap_eV": 1.49, "gap_is_direct": false, "least_direct_gap_eV": 1.58, "density_g_per_cm3": 5.08, "volume_Å3_per_atom": 25.91, "magnetic_order": "none", "dimensions_of_bonding": 3, "is_polar": false, "nearest_neighbours_Å": {"Pd–S": 2.35, "Cs–S": 3.61}, "neighbours": {"Cs": "8 S (2 at 3.61, 2 at 3.66 and 4 at 3.69 Å)", "Pd1": "4 S at 2.35 Å [PdS₄ square, angles 81 to 99°]", "Pd2": "4 S at 2.36 Å [PdS₄ square, angles 81 to 99°]", "S": "3 Pd (1 at 2.35 and 2 at 2.36 Å) and 4 Cs (1 at 3.61, 1 at 3.66 and 2 at 3.69 Å)"}, "shortest_distances_of_other_pairs_Å": {"Pd–Pd": 3.09, "Cs–Pd": 3.82, "Cs–Cs": 4.0}, "lowest_mixture_of_other_formulas": [{"formula": "Cs2PdS2", "space_group": "Immm", "share_of_atoms": 0.556, "formation_energy_eV_per_atom": -1.091, "structure_is_by_analogy": true}, {"formula": "PdS", "space_group": "P4_2/m", "share_of_atoms": 0.444, "formation_energy_eV_per_atom": -0.469, "structure_is_from": "the Materials Project"}], "energy_above_that_mixture_meV_per_atom": -81}, "measured": ["Measured at an unlisted temperature, in space group C2/m: a = 6.275 Å, b = 14.020 Å, c = 6.165 Å and β = 120.58° (Bronger and Huster, Journal of the Less-Common Metals 23, 67, 1971; COD 1534322). The relaxed volume is 0.1% smaller. The relaxed crystal is more symmetric than the measured one: its cell's shape differs by strains of up to 0.6%, and its atoms are displaced by up to 0.05 Å.", "Measured on Cs2Pd3S4 (C2/m): density 4.93 g/cm³ (pycnometry).", "Measured on Cs2Pd3S4 (C2/m): density 5.07 g/cm³ (X-ray).", "Measured on Cs2Pd3S4 (C2/m): volume 25.94 Å³/atom (diffraction)."], "notes_on_the_results": {"notes": ["The crystal's relaxation began in space group C2/m with 9 atoms in the primitive cell, and ended within 0.03 Å of the higher symmetry of space group Fmmm.", "Through its 4 S, each Pd shares edges with 4 Pd. That count leaves out Cs.", "Another structure of this formula, one built by analogy with a form of Rb₂Pd₃S₄, in space group Fddd, is level with the crystal, and has nearly the same volume.", "The relaxed crystal is itself among the listed phases, one from the Materials Project, and the Materials Project or the COD lists a sample in its space group.", "No moments survive from a start with parallel spins.", "The band gap is indirect, from the zone-boundary point k = (0, 1, 1) to a point near k = (0.39, 0.02, 1). The least direct gap lies at a point near k = (0, 0.71, 1). Here k is in the reciprocal axes of the conventional cell."]}, "run_times": {"relaxation_and_ground_state": ["r²SCAN+rVV10 single point (9 atoms, 40 k-points, spin-polarised): 13 s on 4 vCPUs (AMD EPYC).", "r²SCAN+rVV10 relaxation (9 atoms, 40 k-points, 6 steps): 14 s on 4 vCPUs (AMD EPYC).", "r²SCAN+rVV10 relaxation (9 atoms, 180 k-points, 2 steps): 8 s on 16 vCPUs (AMD EPYC).", "r²SCAN+rVV10 single point with band energies (9 atoms, 45 k-points, bands at 112 k-points): 8 s on 16 vCPUs (AMD EPYC).", "r²SCAN+rVV10 single point with band energies, 2 runs (9 atoms, 45 k-points): 8 s (bands at 56 k-points) and 8 s (bands at 17 k-points) on 4 vCPUs (AMD EPYC).", "Together these used 7.1 vCPU-minutes."]}}